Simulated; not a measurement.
{"formula": "AlAs", "crystal": "AlAs", "space_group": "F-43m", "property": "how much a point defect lowers the lattice thermal conductivity", "of": {"defect": "H on As's site", "site": "4c (0.25, 0.25, 0.25)", "charge": 0, "unpaired_electrons": 0, "guest's_distance_from_that_site_in_r²SCAN_Å": 1.36, "masses_amu": {"H": 1.0, "As": 74.9}, "1e20_per_cm3_as_percent_of_the_atoms": 0.23}, "series": ["Defects on As's site in AlAs, at a charge of 0, as scatterers of heat", "H on As's site in AlAs, at each charge, as a scatterer of heat", "H on As's site in different crystals, at a charge of 0, as a scatterer of heat"], "method": {"programs": "VASP 6.6.1 for the forces, phono3py 4.13 for three-phonon scattering and the Boltzmann equation, FourPhonon 1.3 for four-phonon scattering, and our own scripts for the sum over the three lowest branches, isotope scattering (by Tamura's formula), relaxations, force constants and T-matrix", "steps": ["The defect's spin and starting structure were taken from a separate search of ours in VASP, among several structures. By that search's energies in r²SCAN, set against HSE06's band edges, this is its stable charge for Fermi levels from 0.91 to 1.72 eV above the valence-band top, in a gap of 2.09 eV.", "It was relaxed in r²SCAN in supercells of 64 and 216 sites, and from r²SCAN's structure in HSE06 and in PBEsol in 64, each at that method's own lattice constants. Since one k-point can distort a defect in the small supercell, r²SCAN relaxed it there with 4 symmetric ones, and the force that one alone then leaves was taken out of the other two methods' relaxations. Its distances and stretching constants are given for the large supercell in r²SCAN, and for the small one in the other two.", "In each of those, force constants were calculated for the guest and its first neighbours, and for any far-moved or spin-bearing atoms and their neighbours, by moves of ±0.02 Å, with symmetry used for equivalent atoms. In r²SCAN's small supercell that was done for the nearest 19 atoms, out to about the second neighbours, and every method takes the outer ones' part from there. HSE06 and PBEsol take the change from the small supercell to the large one from r²SCAN. Further out, to about 11 Å, the change in the force constants comes from the defect's strain and the pure crystal's third-order constants.", "Each phonon's rate of scattering is the T-matrix's, which holds to all orders for one defect in an endless crystal (after Mingo and others, 2010). It's averaged over the defect's orientations, multiplied by the concentration, and added to the phonon's other rates. A rate that is given for a frequency is a weighted mean over the phonons within about 12% of it, each scaled to it as the fourth power (or within about 20% and as the square, for the pure crystal's). So near a sharp resonance it can be far from the rate at that very frequency. Mass and bonds interfere, so their separate parts don't add up to the whole. A resonance here is a frequency at which one scattering channel's phase shift rises through an odd multiple of π/2, where that channel scatters as strongly as it can. It may be sharp or very broad, and is counted only if the shift goes on by at least 0.1π before it falls back. The shifts are found with the crystal's spectrum smoothed over about 0.2% of its highest frequency, so a resonance that needs a sharper feature of that spectrum, such as a flat band's edge, isn't counted. In 200 tests on coarser grids of frequencies and wavevectors, 96% gave the same result within 3%. In the others the lowest resonance moved by up to 60%, or was found on only one grid.", "The pure crystal was relaxed in each method, at 0 K and with no thermal expansion. HSE06's was relaxed in r²SCAN with the hybrid's change in the forces and stress added, as found in a supercell of 64 atoms.", "Its harmonic force constants come from moving each atom by ±0.02 Å, in r²SCAN in a supercell of 216 atoms. HSE06's and PBEsol's are those, plus the method's own difference from r²SCAN in 64 atoms. Each supercell has one k-point, away from Γ, and a cutoff of 420 eV. The dipoles' long-range part has VASP's Born charges in PBEsol, and the electronic permittivity in r²SCAN from our DFT code. It's multiplied by 0.99 in HSE06 and 0.89 in PBEsol, as fitted to their distant force constants.", "Its third- and fourth-order constants were fitted to the forces in small, randomly shaken supercells, in r²SCAN and in PBEsol. HSE06 has no fit of its own. It takes r²SCAN's, with the third order multiplied by 1.01, the ratio of the two methods' cubic forces in one shaken supercell.", "The conductivity is the lattice's alone, with three-phonon, four-phonon and natural isotope scattering, and is a mean over directions unless one is named. Relaxation times were summed over a mesh of 29,791 wavevectors, except in the three lowest branches, which our own script summed over 6,000 distinct ones that crowd towards Γ. There the three- and four-phonon rates are interpolated, with the three-phonon ones near Γ calculated on meshes two and four times as fine. For longer waves than were calculated, both are taken to fall as the square of the frequency. What the full solution of the Boltzmann equation adds to the relaxation times' result was taken from a mesh of 9,261 wavevectors, and the tunnelling between branches was added."], "known_error": "This method missed our pass mark against measurements at 300 K. For 11 impurities that give few free carriers, r²SCAN's added thermal resistivity is typically off by a factor of 1.6, either way, where the mark was 1.5. The worst three are off by 2.5 to 3, and the conductivity itself typically by 22%. Of 21 pairs of their samples that differ clearly, 15 are in the right order. A twelfth impurity gave no result. The change in the force constants is cut off beyond the nearest atoms, in every method alike. Against r²SCAN's own forces for a frozen sound wave, on ten dopants, that put the bonds' part of the scattering off by about 10% in the middle of the acoustic band, and by a typical factor of 1.5 (2.7 at worst) at the lowest frequencies tested, either way. Against published calculations of 12 defects, r²SCAN's added resistivity is within 40% for nine. For three shallow dopants it's about two to four times smaller than theirs, which we haven't explained."}, "results": {"r²SCAN": {"mean_conductivity_at_300_K_W_per_m_K": {"pure": 99.9, "1e17 per cm³": 99.3, "1e18 per cm³": 94.4, "1e19 per cm³": 67.5, "1e20 per cm³": 27.0, "1e21 per cm³": 8.47}, "defects_per_cm3_that_lower_it_by": {"a tenth": 1.9e+18, "half": 2.5e+19}, "with_1e20_defects_per_cm3": {"fall_at_300_K_percent": 73, "added_thermal_resistivity_at_300_K_m_K_per_kW": 27, "conductivity_at_300_K_with_part_of_the_scattering_W_per_m_K": {"the change of mass alone": 55.5, "the change of the bonds alone": 24.4}, "other_conductivities_W_per_m_K": {"at 200 K": {"pure": 173, "with_defects": 35.5}, "at 400 K": {"pure": 68.4, "with_defects": 22.5}, "at 600 K": {"pure": 39.9, "with_defects": 17.1}, "with boundaries that limit free paths to 20 nm, at 300 K": {"pure": 9.52, "with_defects": 6.2}, "with boundaries that limit free paths to 100 nm, at 300 K": {"pure": 27.6, "with_defects": 11.2}, "with boundaries that limit free paths to 1000 nm, at 300 K": {"pure": 68.7, "with_defects": 17.8}}, "below_which_half_of_the_heat_is_carried_by_relaxation_times_at_300_K": {"frequency_THz": {"pure": 2.5}, "free_path_nm": {"pure": 350}}, "mean_scattering_rates_of_phonons_at_300_K_per_ns": {"0.5 THz": {"by_the_defects": 0.085, "by_their_mass_alone": 0.015, "by_their_bonds_alone": 0.075, "in_the_pure_crystal": 1.0}, "1 THz": {"by_their_mass_alone": 0.23, "by_their_bonds_alone": 1.9, "in_the_pure_crystal": 3.3}, "1.5 THz": {"by_the_defects": 13, "by_their_mass_alone": 1.2, "by_their_bonds_alone": 39, "in_the_pure_crystal": 4.8}, "2 THz": {"by_the_defects": 69, "by_their_mass_alone": 3.7, "by_their_bonds_alone": 160, "in_the_pure_crystal": 7.1}, "3 THz": {"by_the_defects": 76, "by_their_mass_alone": 23, "by_their_bonds_alone": 73, "in_the_pure_crystal": 18}, "4 THz": {"by_the_defects": 93, "by_their_mass_alone": 70, "by_their_bonds_alone": 89, "in_the_pure_crystal": 54}}}, "lowest_resonance": "none up to 4.5 THz, below which over 90% of the pure crystal's heat is carried", "the_guest's_neighbours": [{"to": "2 Al", "distance_Å": 1.82}, {"to": "2 Al", "distance_Å": 3.23, "stretching_constant_eV_per_Å2": 0.1}, {"to": "4 As", "distance_Å": 3.24, "stretching_constant_eV_per_Å2": 0.8}], "As's_neighbours_in_the_pure_crystal": [{"to": "4 Al", "distance_Å": 2.46, "stretching_constant_eV_per_Å2": 5.8}], "principal_stiffnesses_against_moving_that_atom_alone_eV_per_Å2": {"H": [1.7, 1.9, 4.8], "As in the pure crystal": [11.1, 11.1, 11.1]}}, "HSE06": {"mean_conductivity_at_300_K_W_per_m_K": {"pure": 99.6, "1e17 per cm³": 99.0, "1e18 per cm³": 94.4, "1e19 per cm³": 68.5, "1e20 per cm³": 27.6, "1e21 per cm³": 8.62}, "defects_per_cm3_that_lower_it_by": {"a tenth": 2.1e+18, "half": 2.7e+19}, "with_1e20_defects_per_cm3": {"fall_at_300_K_percent": 72, "added_thermal_resistivity_at_300_K_m_K_per_kW": 26, "conductivity_at_300_K_with_part_of_the_scattering_W_per_m_K": {"the change of mass alone": 55.6, "the change of the bonds alone": 24.5}, "other_conductivities_W_per_m_K": {"at 200 K": {"pure": 173, "with_defects": 36.3}, "at 400 K": {"pure": 68.3, "with_defects": 23.0}, "at 600 K": {"pure": 40.2, "with_defects": 17.5}, "with boundaries that limit free paths to 20 nm, at 300 K": {"pure": 9.58, "with_defects": 6.24}, "with boundaries that limit free paths to 100 nm, at 300 K": {"pure": 27.6, "with_defects": 11.4}, "with boundaries that limit free paths to 1000 nm, at 300 K": {"pure": 68.2, "with_defects": 18.3}}, "below_which_half_of_the_heat_is_carried_by_relaxation_times_at_300_K": {"frequency_THz": {"pure": 2.5}, "free_path_nm": {"pure": 360}}, "mean_scattering_rates_of_phonons_at_300_K_per_ns": {"0.5 THz": {"by_the_defects": 0.079, "by_their_mass_alone": 0.015, "by_their_bonds_alone": 0.069}, "1 THz": {"by_the_defects": 1.5, "by_their_mass_alone": 0.23, "by_their_bonds_alone": 1.7, "in_the_pure_crystal": 3.3}, "1.5 THz": {"by_the_defects": 11, "by_their_mass_alone": 1.2, "by_their_bonds_alone": 34, "in_the_pure_crystal": 4.5}, "2 THz": {"by_the_defects": 60, "by_their_mass_alone": 3.8, "by_their_bonds_alone": 160, "in_the_pure_crystal": 7.2}, "3 THz": {"by_the_defects": 76, "by_their_mass_alone": 23, "by_their_bonds_alone": 74, "in_the_pure_crystal": 19}, "4 THz": {"by_the_defects": 91, "by_their_mass_alone": 71, "by_their_bonds_alone": 89, "in_the_pure_crystal": 46}}}, "lowest_resonance": {"frequency_THz": 4.5}, "the_guest's_neighbours": [{"to": "2 Al"}, {"to": "2 Al", "distance_Å": 3.24, "stretching_constant_eV_per_Å2": 0.1}, {"to": "4 As", "distance_Å": 3.24, "stretching_constant_eV_per_Å2": 0.8}], "As's_neighbours_in_the_pure_crystal": [{"to": "4 Al", "distance_Å": 2.46, "stretching_constant_eV_per_Å2": 5.9}], "principal_stiffnesses_against_moving_that_atom_alone_eV_per_Å2": {"H": [1.8, 4.5], "As in the pure crystal": [11.3, 11.3, 11.3]}}, "PBEsol": {"mean_conductivity_at_300_K_W_per_m_K": {"pure": 70.6, "1e17 per cm³": 70.3, "1e18 per cm³": 67.3, "1e19 per cm³": 50.5, "1e20 per cm³": 21.8, "1e21 per cm³": 7.08}, "defects_per_cm3_that_lower_it_by": {"a tenth": 2.4e+18, "half": 3.2e+19}, "with_1e20_defects_per_cm3": {"fall_at_300_K_percent": 69, "added_thermal_resistivity_at_300_K_m_K_per_kW": 32, "conductivity_at_300_K_with_part_of_the_scattering_W_per_m_K": {"the change of mass alone": 45.1, "the change of the bonds alone": 20.1}, "other_conductivities_W_per_m_K": {"at 200 K": {"pure": 122, "with_defects": 28.8}, "at 400 K": {"pure": 48.3, "with_defects": 17.9}, "at 600 K": {"pure": 28.2, "with_defects": 13.4}, "with boundaries that limit free paths to 20 nm, at 300 K": {"pure": 8.2, "with_defects": 5.35}, "with boundaries that limit free paths to 100 nm, at 300 K": {"pure": 21.5, "with_defects": 9.24}, "with boundaries that limit free paths to 1000 nm, at 300 K": {"pure": 47.8, "with_defects": 14.3}}, "below_which_half_of_the_heat_is_carried_by_relaxation_times_at_300_K": {"frequency_THz": {"pure": 2.1}, "free_path_nm": {"pure": 310}}, "mean_scattering_rates_of_phonons_at_300_K_per_ns": {"0.5 THz": {"by_the_defects": 0.12, "by_their_mass_alone": 0.019, "by_their_bonds_alone": 0.11, "in_the_pure_crystal": 1.4}, "1 THz": {"by_the_defects": 2.6, "by_their_mass_alone": 0.3, "by_their_bonds_alone": 3.5, "in_the_pure_crystal": 3.4}, "1.5 THz": {"by_the_defects": 34, "by_their_mass_alone": 1.5, "by_their_bonds_alone": 130, "in_the_pure_crystal": 5.1}, "2 THz": {"by_the_defects": 72, "by_their_mass_alone": 5.6, "by_their_bonds_alone": 89, "in_the_pure_crystal": 14}, "3 THz": {"by_the_defects": 100, "by_their_mass_alone": 41, "by_their_bonds_alone": 91, "in_the_pure_crystal": 35}, "4 THz": {"by_the_defects": 88, "by_their_mass_alone": 88, "by_their_bonds_alone": 82, "in_the_pure_crystal": 43}}}, "lowest_resonance": {"frequency_THz": 4.2}, "the_guest's_neighbours": [{"to": "2 Al"}, {"to": "2 Al", "distance_Å": 3.19, "stretching_constant_eV_per_Å2": 0.1}, {"to": "4 As", "distance_Å": 3.25, "stretching_constant_eV_per_Å2": 0.7}], "As's_neighbours_in_the_pure_crystal": [{"to": "4 Al", "distance_Å": 2.46, "stretching_constant_eV_per_Å2": 5.8}], "principal_stiffnesses_against_moving_that_atom_alone_eV_per_Å2": {"H": [1.3, 1.5, 5.0], "As in the pure crystal": [10.4, 10.4, 10.4]}}}, "structure": {"host": {"cell_in_Å": {"r²SCAN": {"a": 5.677}, "HSE06": {"a": 5.676}, "PBEsol": {"a": 5.682}}, "sites_in_r²SCAN": [["Al", "4a", 0.0, 0.0, 0.0], ["As", "4c", 0.25, 0.25, 0.25]], "starting_structure": "a measured one from the Crystallography Open Database"}, "the_guest's_place_in_r²SCAN_as_fractions_of_the_cell": [0.25, 0.25, 0.49], "nearby_atoms_in_r²SCAN_in_Å_from_the_guest_with_x_along_a_and_y_in_the_plane_of_a_and_b": [["H", 0.0, 0.0, 0.0], ["Al", 1.28, -1.28, 0.25], ["Al", -1.28, 1.28, 0.25], ["Al", -1.04, -1.04, -2.87], ["Al", 1.04, 1.04, -2.87], ["As", 2.85, 0.04, 1.54], ["As", -0.04, -2.85, 1.54], ["As", -2.85, -0.04, 1.54], ["As", 0.04, 2.85, 1.54], ["Al", -1.44, -1.44, 2.97], ["Al", 1.44, 1.44, 2.97], ["As", 2.63, 2.63, -1.44], ["As", -2.63, -2.63, -1.44], ["As", 2.68, -2.68, -1.31], ["As", -2.68, 2.68, -1.31], ["As", 0.0, 0.0, 4.35]]}, "notes": {"on all the methods": ["These values are for this defect alone, spread at random, with no clusters or precipitates. The higher concentrations may be far more than the crystal can dissolve.", "In r²SCAN the guest has moved 1.4 Å off the site of the As that it replaces, so it isn't a plain substitution, and is more like an interstitial beside a vacancy.", "Spin–orbit coupling is left out.", "In r²SCAN, the added resistivity at 1e20 per cm³ changes by 1.3% without the finest mesh of wavevectors, by relaxation times, and by 1.5% if the second neighbours' own force constants come from the strain alone.", "The pure crystal's own force constants and scattering rates were calculated once beforehand, in 100 core-hours, which the runs below leave out."], "on r²SCAN": ["Left free, it lost some of the symmetry of r²SCAN's structure in the small supercell, but gained under 1 meV by that. The single k-point lacks that symmetry too and is the likely cause, so it was relaxed again with the symmetry held, and that is the structure used."], "on PBEsol": ["Left free, it lost some of the symmetry of r²SCAN's structure in the small supercell, but gained under 1 meV by that. The single k-point lacks that symmetry too and is the likely cause, so it was relaxed again with the symmetry held, and that is the structure used."]}, "run_times": ["r²SCAN relaxation in VASP, 3 runs (64 to 216 atoms): 878 to 1,456 s each on 32 vCPUs (AMD EPYC, Intel Xeon).", "r²SCAN relaxation in VASP (64 atoms): 64 s on 16 vCPUs (Intel Xeon).", "r²SCAN force constants in VASP (64 atoms): 1,312 s on 16 vCPUs (AMD EPYC).", "the change in the force constants, and the supercell's stability, 4 runs: 2 to 3 s each on 4 vCPUs (AMD EPYC).", "r²SCAN force constants in VASP, 5 runs (216 atoms): 1,125 to 2,046 s each on 32 vCPUs (AMD EPYC, Intel Xeon).", "the T-matrix, and the Boltzmann equation in phono3py, 3 runs: 279 to 446 s each on 16 vCPUs (AMD EPYC, Intel Xeon).", "the scattering's phase shifts, for any resonances, 3 runs: 60 to 103 s each on 16 vCPUs (AMD EPYC, Intel Xeon).", "HSE06 relaxation in VASP (64 atoms): 306 s on 16 vCPUs (AMD EPYC).", "HSE06 force constants in VASP, 2 runs (64 atoms): 561 to 2,014 s each on 16 vCPUs (AMD EPYC).", "PBEsol relaxation in VASP, 2 runs (64 atoms): 73 to 100 s each on 16 vCPUs (AMD EPYC).", "PBEsol force constants in VASP (64 atoms): 357 s on 16 vCPUs (Intel Xeon)."]}